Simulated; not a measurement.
{"formula": "LaNiO2", "space_group": "P4/mmm", "property": "the elastic constants, and the bulk, shear and Young's moduli", "method": {"name": "small strains, starting from the crystal as relaxed in revPBE", "program": "our DFT code", "run_in": "revPBE", "as_run": ["Our DFT code strained the relaxed crystal, in revPBE."], "in_general": "The cell is strained slightly along each independent direction, its atoms are relaxed, and the elastic constants are read from the stresses, in the ground state's own method and magnetic order. The moduli are Hill's means for a dense polycrystal at 0 K. They say how a perfect crystal gives at first, and nothing of when it yields or breaks. Our DFT code, VASP or ABINIT gives the forces and stresses, and our own scripts fit the constants to them. Outside our DFT code they also relax the atoms, and they correct VASP's stress for its cutoff.", "caveats": ["The ground state's runs didn't search the filling of the open d or f shell, so a state of lower energy, perhaps with a gap, may have been missed."]}, "notes": ["Our DFT code strained the relaxed crystal, in revPBE."], "structure": {"cell": {"a": 3.99, "c": 3.406}, "sites": [["La", "1a", 0, 0, 0], ["Ni", "1d", 0.5, 0.5, 0.5], ["O", "2e", 0, 0.5, 0.5]], "relaxed_in": "revPBE", "starting_structure": "a calculated one from the Materials Project"}, "values": {"bulk_modulus_in_GPa": 137, "shear_modulus_in_GPa": 58, "Young's_modulus_in_GPa": 152}, "notes_on_the_results": {"notes": ["Elastic constants in GPa (atoms relaxed under strains of about 2%, x along a and y in the plane of a and b): C₁₁ = 266, C₁₂ = 122, C₁₃ = 61.4, C₃₃ = 229, C₄₄ = 34.5, C₆₆ = 75.2.", "A polycrystal, by Hill's mean: bulk modulus 137 GPa, shear modulus 57.9 GPa, Young's modulus 152 GPa, Poisson's ratio 0.32."]}, "run_times": {"this_calculation": ["Our DFT code, revPBE relaxation in a fixed cell for the elastic constants, 5 runs (8 atoms, 13×13×13 k-mesh, spin-polarised, 1 step): 17 to 41 s each on 16 vCPUs, summing to 2.4 min."]}}